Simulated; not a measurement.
{"formula": "Mg5Cu2Ga5", "space_group": "C2/m", "property": "Bader charges", "method": {"name": "r²SCAN, with Bader's analysis of the density", "program": "our DFT code", "known_error": "In our tests on over 100 crystals, our DFT code's and VASP's mean charges of an element differed by 0.01 e in the median, and by about 0.3 e at most, in perchlorates, where our DFT code's match a calculation with all the electrons."}, "notes": ["Sites are numbered by element in the order of the structure's list, and are given only where an element's atoms differ by 0.05 e or more.", "A Bader charge is not an oxidation state: in a salt it's usually smaller, and in an alloy it also counts how the atoms share the space.", "Our own script averages the atoms' charges, and gives any maximum of the density on a bond between two like atoms of a non-metal or metalloid to those atoms.", "Electrons between the atoms, as in an electride, count as an atom's unless the density has a maximum there."], "structure": {"cell": {"a": 14.01, "b": 4.235, "c": 9.393, "beta": 130.74}, "sites": [["Mg", "2a", 0, 0, 0], ["Mg", "4i", 0.1115, 0, 0.4134], ["Mg", "4i", 0.1791, 0, 0.8257], ["Cu", "4i", 0.3494, 0, 0.7696], ["Ga", "2d", 0, 0.5, 0.5], ["Ga", "4i", 0.2629, 0, 0.3168], ["Ga", "4i", 0.4409, 0, 0.1426]], "relaxed_in": "r²SCAN", "starting_structure": "a calculated one from the Alexandria database"}, "values": {"mean_charges_e": {"Mg": 1.55, "Cu": -0.97, "Ga": -1.16}, "charges_of_unlike_sites_e": {"Mg1": 1.58, "Mg2": 1.56, "Mg3": 1.52, "Ga1": -0.93, "Ga2": -0.86, "Ga3": -1.57}, "mean_basin_volumes_Å3": {"Mg": 6.7, "Cu": 20.2, "Ga": 27.4}}, "ground_state": {"method": "r²SCAN", "program": "our DFT code", "energy_above_hull_meV_per_atom": 62, "magnetic_order": "none"}, "run_times": {"this_property": ["Our DFT code, r²SCAN single point with Bader charges (12 atoms, 432 k-points): 22 s on 16 vCPUs (AMD EPYC)."]}}